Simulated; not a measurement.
{"formula": "Ba2Ir2InSn3", "space_group": "Cm", "property": "relaxed structure and formation energy", "method": {"name": "r²SCAN", "program": "dft", "known_error": "On alloys and other crystals with few anions or none in our tests, it missed measured formation enthalpies by 0.05 eV per atom and volumes by 1.5% on average. Its competing phases and elements may have used one too. Put on one zero, their energies agreed within 0.13 meV per atom in nine of ten, but about one magnetic run in fifty ended in another state."}, "notes": ["A learned potential took the relaxation's first steps, and DFT finished it. No distortion of lower symmetry was looked for, except any that an order of spins or orbitals brings, so the crystal may be unstable against one.", "The values with spin–orbit coupling rest on a further run, with no atom moved. All the others leave it out.", "The hull is built from a list of measured and predicted phases of these elements, in the same method. Most of those were relaxed by a learned potential and then loosely by DFT, which in a few left the potential's cell as it was.", "In our tests the cohesive energies of 22 transition metals missed by 0.4 eV per atom on average, and a compound carries its elements' errors in proportion.", "The states at the Fermi level are averaged over about 0.1 eV.", "A label such as Ba1 counts that element's sites, in the structure's order.", "The formation energy is relative to bcc Ba, fcc Ir, tetragonal In and grey Sn.", "Our list of phases has no other structure of this formula, so none was compared.", "r²SCAN puts grey tin, the reference for Sn, about 0.1 eV per atom too far below white tin, the metal (against the real difference in Mehl et al., arXiv:2010.07168). So a metal's formation energy can be about 0.1 eV too high for each Sn atom, as our fit to measured intermetallics also finds, with a wide scatter. That changes its energy above the hull only where elemental Sn is a competing phase."], "values": {"formation_energy_eV_per_atom": -0.581, "energy_above_hull_meV_per_atom": 4, "cohesive_energy_eV_per_atom": 4.39, "band_gap_eV": 0.0, "states_at_fermi_level_per_eV_per_atom": 0.51, "unenhanced_sommerfeld_coefficient_mJ_per_K2_per_mol_of_atoms": 1.21, "density_g_per_cm3": 8.77, "volume_Å3_per_atom": 26.76, "magnetic_order": "none", "formation_energy_with_spin_orbit_eV_per_atom": -0.574, "band_gap_with_spin_orbit_eV": 0.0, "states_at_fermi_level_with_spin_orbit_per_eV_per_atom": 0.51, "dimensions_of_bonding": 3, "is_polar": true, "nearest_neighbours_Å": {"Ir–Sn": 2.72, "Ir–In": 2.78, "Ba–Ir": 3.39}, "neighbours": {"Ba1": "3 Ir (1 at 3.39 and 2 at 3.62 Å), 8 Sn at 3.54 to 3.88 Å, 2 In at 3.54 Å and 2 Ba at 4.07 and 4.11 Å", "Ba2": "3 Ir (1 at 3.42 and 2 at 3.59 Å), 7 Sn at 3.53 to 3.84 Å, 3 In (2 at 3.82 and 1 at 3.85 Å) and 2 Ba at 4.07 and 4.11 Å", "Ir1": "5 Sn (2 at 2.74, 1 at 2.75 and 2 at 2.78 Å), 1 In at 2.78 Å and 3 Ba (1 at 3.39 and 2 at 3.62 Å)", "Ir2": "4 Sn (2 at 2.72, 1 at 2.73 and 1 at 2.74 Å), 2 In at 2.81 Å and 3 Ba (1 at 3.42 and 2 at 3.59 Å)", "In": "3 Ir (1 at 2.78 and 2 at 2.81 Å), 3 Sn (1 at 3.03 and 2 at 3.12 Å) and 5 Ba (2 at 3.54, 2 at 3.82 and 1 at 3.85 Å)", "Sn1": "3 Ir (2 at 2.72 and 1 at 2.75 Å), 1 In at 3.03 Å, 2 Sn at 3.16 Å and 5 Ba (2 at 3.54, 1 at 3.79 and 2 at 3.84 Å)", "Sn2": "3 Ir (1 at 2.73 and 2 at 2.74 Å), 3 Sn (1 at 3.04 and 2 at 3.16 Å) and 5 Ba (2 at 3.53, 2 at 3.81 and 1 at 3.82 Å)", "Sn3": "3 Ir (1 at 2.74 and 2 at 2.78 Å), 1 Sn at 3.04 Å, 2 In at 3.12 Å and 5 Ba (2 at 3.55, 1 at 3.80 and 2 at 3.88 Å)"}, "lowest_mixture_of_other_formulas": [{"formula": "BaIrSn2", "space_group": "Cmcm", "share_of_atoms": 0.4, "formation_energy_eV_per_atom": -0.611, "structure_is_by_analogy": true}, {"formula": "Ba2Ir4Sn5", "space_group": "Cmcm", "share_of_atoms": 0.275, "formation_energy_eV_per_atom": -0.516, "structure_is_by_analogy": true}, {"formula": "BaIn2", "space_group": "Imma", "share_of_atoms": 0.188, "formation_energy_eV_per_atom": -0.655, "structure_is_from": "the Materials Project"}, {"formula": "Ba3Ir4Sn4", "space_group": "I-43m", "share_of_atoms": 0.138, "formation_energy_eV_per_atom": -0.55, "structure_is_by_analogy": true}], "energy_above_that_mixture_meV_per_atom": 4}, "structure": {"cell": {"a": 12.491, "b": 4.422, "c": 7.753, "beta": 90.25}, "sites": [["Ba", "2a", 0, 0, 0], ["Ba", "2a", 0.1048, 0, 0.5031], ["Ir", "2a", 0.271, 0, 0.9985], ["Ir", "2a", 0.8311, 0, 0.5092], ["In", "2a", 0.3868, 0, 0.3053], ["Sn", "2a", 0.3843, 0, 0.6958], ["Sn", "2a", 0.7177, 0, 0.809], ["Sn", "2a", 0.7231, 0, 0.2009]], "relaxed_in": "r²SCAN", "before_relaxation": {"source": "a calculated one from the Open Quantum Materials Database", "space_group": "Cm", "cell": {"a": 12.284, "b": 4.459, "c": 7.836, "beta": 90.31}, "sites": [["Ba", "2a", 0, 0, 0], ["Ba", "2a", 0.1095, 0, 0.5019], ["Ir", "2a", 0.2728, 0, 0.9978], ["Ir", "2a", 0.834, 0, 0.5091], ["In", "2a", 0.3926, 0, 0.3049], ["Sn", "2a", 0.3901, 0, 0.6958], ["Sn", "2a", 0.7172, 0, 0.8084], ["Sn", "2a", 0.7222, 0, 0.2004]]}}, "notes_on_the_results": {"notes": ["No lower state came from starting with parallel or opposed spins."]}, "run_times": {"relaxation_and_ground_state": ["The learned potential PET-MAD, first guess at the structure, which DFT may not use (8 atoms): 10 s on 4 vCPUs (Intel Xeon).", "r²SCAN single point, 8 runs (8 atoms): from 16 s (144 k-points, light settings) to 32 s (144 k-points, spin-polarised, light settings) on 4 vCPUs (AMD EPYC), summing to 3.1 min.", "r²SCAN single point, 5 runs: from 17 s (16 atoms, 72 k-points, spin-polarised, light settings) to 28 s (16 atoms, 96 k-points, spin-polarised, light settings) on 16 vCPUs (AMD EPYC), summing to 1.7 min.", "r²SCAN relaxation, 2 runs (8 atoms): 25 s (200 k-points, 5 steps) and 30 s (432 k-points, 4 steps) on 16 vCPUs (AMD EPYC).", "r²SCAN single point with band energies (8 atoms, 225 k-points, bands at 264 k-points): 29 s on 16 vCPUs (AMD EPYC).", "r²SCAN single point with density of states (8 atoms, 96 k-points, 768-point k-mesh for the density of states): 22 s on 16 vCPUs (AMD EPYC).", "r²SCAN+SOC single point with density of states (8 atoms, 96 k-points, 768-point k-mesh for the density of states): 60 s on 16 vCPUs (AMD EPYC).", "Together these used 84 vCPU-minutes."]}}